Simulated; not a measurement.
{"formula": "BaNb(BO3)2", "space_group": "R-3", "property": "effective masses", "method": {"name": "r²SCAN without spin–orbit coupling or phonons, as the bare bands' conductivity masses, averaged over each edge's carriers at 300 K", "program": "The DFT code and BoltzTraP2 26.3.1", "known_error": "We have no test on magnets or on bands as narrow as its holes', whose masses depend strongly on the functional, and whose real carriers often hop as small polarons."}, "notes": ["A carrier's mass is the harmonic mean over directions.", "The distance to the next band is the least at one k-point, among the states within 0.1 eV of the edge.", "The masses are averaged over magnetic domains.", "The moments are held in their order, which a real crystal may have lost at 300 K. Another order, even of nearly the same energy, can halve or double a heavy mass.", "Values are capped at 50 mₑ. A heavier mass is only rough, and the interpolation's noise can make it far too light.", "The remaining notes are on the crystal's structure and ground state.", "r²SCAN can choose the wrong magnetic order, or give one to a crystal that really has none."], "caution": "Some of these results are doubtful; see the notes after them.", "structure": {"cell": {"a": 5.197, "c": 16.386}, "sites": [["Ba", "3a", 0, 0, 0], ["Nb", "3b", 0, 0, 0.5], ["B", "6c", 0, 0, 0.2362], ["O", "18f", 0.0333, 0.4733, 0.9053]], "relaxed_in": "r²SCAN", "starting_structure": "a calculated one from the Alexandria database"}, "values": {"electron_mass_mₑ": 2.4, "electron_masses_by_direction_mₑ": {"in the ab plane": 1.9, "along c": 5.3}, "electron_density_of_states_mass_mₑ": 2.7, "effective_density_of_conduction_states_at_300_K_per_cm3": 1.1e+20, "distance_to_the_next_conduction_band_of_its_spin_eV": 0.11, "hole_mass_mₑ": 5.2, "hole_masses_by_direction_mₑ": {"in the ab plane": 3.5, "along c": "over 50"}, "hole_density_of_states_mass_mₑ": 7.6, "effective_density_of_valence_states_at_300_K_per_cm3": 5.3e+20, "distance_to_the_next_valence_band_of_its_spin_eV": "over 3"}, "ground_state": {"method": "r²SCAN", "program": "dft", "energy_above_hull_meV_per_atom": 52, "magnetic_order": "antiferromagnetic", "kind_of_order_is_decided_in_this_method": false}, "notes_on_the_results": {"notes": ["Holes: 3.49 mₑ in the ab plane and 350 along c, with a harmonic mean of 5.21. Their density-of-states mass, with all bands and valleys, is 7.65 mₑ. At the edge's own wavevector, the next band of its spin lies 4.02 eV lower. Among the states within 0.1 eV of the edge, that vertical distance falls to about 3.66 eV.", "The gap of these bands, 0.45 eV, is well under HSE06's, 1.79, but HSE06 can overstate the gaps of such compounds, so either may be the nearer.", "The real crystal may be a metal, without these band edges.", "The magnetic cell is twice as large as the crystal's primitive cell. That folds the bands, so the next band can be the same one, brought from another wavevector.", "The remaining notes are on the crystal's structure and ground state.", "The magnetic order is undecided, since the lowest states are too close to rank with confidence.", "The gap depends on the order: in r²SCAN and on the same k-points, another state, with a net moment of 1.0 μB per formula unit, has a gap that is 0.07 eV narrower.", "Without a U, the gap in r²SCAN of a compound with moments on an open d shell can be several times too narrow."]}, "run_times": {"this_property": ["r²SCAN single point with band energies, 5 runs (20 atoms, 160 k-points, spin-polarised): from 30 s (bands at 77 k-points) to 63 s (bands at 320 k-points) on 16 vCPUs (AMD EPYC), summing to 4.0 min.", "BoltzTraP2, band interpolation and Boltzmann transport (20 atoms, 8 bands, 460 irreducible k-points): 8 s on 4 vCPUs (AMD EPYC).", "Together these used 65 vCPU-minutes."]}}